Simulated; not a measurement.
{"formula": "Ca2MnVO6", "space_group": "P2_1/m", "property": "altermagnetism and spin splitting", "method": {"name": "r²SCAN+U (U = 1.7 eV on Mn and 1 eV on V)", "program": "dft", "known_error": "Its classing of a given order agreed with a second analysis for all 137 antiferromagnets in our tests, so it is as sure as the calculated order and structure."}, "notes": ["In the calculated order, spins are opposed in all of the Mn–Mn pairs at 3.70 Å and in none at 5.35 Å. The real crystal's pattern can be another.", "The remaining notes are on the crystal's structure and ground state.", "In our tests on oxides, the gap in r²SCAN with a U missed measured ones by 0.5 eV on average, and was about as often too wide as too narrow.", "r²SCAN+U can choose the wrong magnetic order, or give one to a crystal that really has none."], "structure": {"cell": {"a": 5.352, "b": 7.405, "c": 5.499, "beta": 93.03}, "sites": [["Ca", "2e", 0.0052, 0.25, 0.4448], ["Ca", "2e", 0.4903, 0.25, 0.9519], ["Mn", "2a", 0, 0, 0], ["V", "2d", 0.5, 0, 0.5], ["O", "2e", 0.5794, 0.25, 0.5197], ["O", "2e", 0.9226, 0.25, 0.0143], ["O", "4f", 0.2293, 0.0395, 0.6846], ["O", "4f", 0.2985, 0.041, 0.2118]], "relaxed_in": "r²SCAN+U (U = 1.7 eV on Mn and 1 eV on V)", "starting_structure": "a guess, made by putting other elements into a known structure and scaling its cell"}, "values": {"is_altermagnet": false, "largest_spin_moment_within_a_sphere_μB": 3.23, "best_other_order_less_best_altermagnet_meV_per_magnetic_atom": -7.0}, "ground_state": {"method": "r²SCAN+U", "program": "dft", "energy_above_hull_meV_per_atom": 65, "magnetic_order": "antiferromagnetic"}, "notes_on_the_results": {"notes": ["It isn't an altermagnet, since a translation takes one spin's atoms to the other's, which makes the two spins' bands the same at every k-point. Of the orders that were searched, the best altermagnet lies 7 meV per Mn higher. That compares the best order of each sort on the structure and k-points of the search's rougher runs, and so leaves out what each gains by relaxing."]}}